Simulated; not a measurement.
{"what": "One H atom of 5 eV hits amorphous SiO₂ with 4.1 Si–CH₃ per nm², along the normal, as an ion from a plasma would", "aimed_at": "point 1 of an evenly scattered sequence", "series": "Other records change one of the energy, the projectile, the angle, the aim and the surface.", "method": "Born–Oppenheimer dynamics on r²SCAN forces from plane-wave PAW DFT in VASP, at a cutoff of 400 eV, with the PAW files O_GW_new, Si_GW, H_GW and C_GW_new, the Γ point, Gaussian smearing of 0.08 eV and no dipole correction. Our script moved the atoms by velocity Verlet, with a varying time step. The slab was relaxed in r²SCAN, to forces of 0.09 eV/Å, and starts at rest, with no thermal or zero-point motion. The H arrives as a neutral atom with 5 eV far from the surface, and stands for an ion that has been neutralised on its way in. It starts spin-polarised, and the total spin is free to change. The atoms at the slab's back are on weak springs, with friction and a mass of at least 16 daltons, so that they take up the shock as a deep solid would. Atoms over 6.8 Å to the side of the first contact have a weaker friction, which takes up what would have spread sideways, unless the projectile has touched them or they're off their sites. Spin-polarised states are tried as atoms come loose. They're also tried every 70 steps while a bond is broken. From 24 fs on, up to 32 more trials come every four steps while a recoil of B, C, N, O, S, Se, Mo or W that has been torn from its bonds has no moment, or has come back with a high spin (when a lower one is tried), and up to 20 of them every ten steps while a bond is broken and there's no spin. A torn recoil counts as loose. If a trial's state is lower, and the atom or group that gains the moment is loose, that gets the difference back as motion, having been pulled back by too high a state. Otherwise the difference is lost. Whatever comes clear of the slab is taken out of the cell, and its energy is corrected for the rest of its way by calculating it and the slab apart. The run ends 60 fs after the last atom had 1 eV or was on its way out, or at a limit of time or steps. It goes on for up to 510 fs after the hardest collision while a halogen, or a projectile heavier than He, is driven in and most of the energy is potential, since it may then rebound. If a bond has changed, an atom other than H is over 2 Å from its place, or the slab has gained or lost an atom, it's then relaxed with its back held, which is a sudden quench. Any fall to another spin state that VASP made by itself, between trials, counts in the total's error.", "surface": "The slab was cut from a glass that the learned potential PET-MAD-S 1.6 quenched from the melt, and that r²SCAN+rVV10 relaxed to zero stress. Its lower part is held, and the cut bonds there are capped with H or OH. That potential chose which silanols to condense, and annealed the top, and r²SCAN+rVV10 then chose among several forms. CH₃ took the place of every silanol's OH, and one Si bears two. This is one patch of 1.5 nm² of one glass, whose sites differ from each other and from other patches'. It has strained small rings, and hollows about 5 Å deep. Its CH₃ are crowded, so taking one off can also release strain. For this impact it was repeated sideways, to 2 times the area. The cell is Si₅₈C₁₂O₁₀₈H₄₈, over 290 Å², and 11.3 Å thick. Here only 38 atoms count as its back, and the rest are free.", "known_errors": "This is one trajectory, and no yield or mean. The first collision changes smoothly with the aim and the energy, but what leaves and what damage stays can change wholly with a shift of a few tenths of an Å, as a real surface's vibrations would bring. The surface is undamaged, where one under a plasma is soon disordered. The electrons stay in their ground state, so an ion's neutralisation energy and any heating of the electrons are left out. Along the part of its path that lies no more than 1 Å outside the slab, Lindhard and Scharff's formula puts the projectile's loss to them at 1.9 eV (38% of its energy), which is only a rough guide for so slow an atom, and ignores the slab's gap, which should lessen it. The usual cells' sizes and frictions were tested with the learned potential NEP89 and a ZBL repulsion, on 780 impacts of Ar at 25 to 75 eV on 13 surfaces, against cells of about 800 to 1,500 atoms, which for the amorphous ones were wider but no deeper. The projectile's fate was the same in 97%, and the energy that it kept differed by a mean 0.4% of the impact's. Where either cell lost an atom off its top, both lost as many in about 70%. The counts of broken bonds differed by 28% of their mean. This sort of impact hasn't been checked against measurements.", "doubts": ["Some of these results are doubtful; see the notes after them."], "depths": "Depths count down from the host's top, which is the highest atom of its own elements in the slab at rest, outside any loose molecule, and are negative above that. Bonds are judged by distance.", "first_atoms_near_the_line_of_flight_in_r²SCAN": [{"atom": "H", "depth_Å": -1.21, "off_the_line_by_Å": 0.98, "bonded_to": "1 C", "its_shortest_bond_Å": 1.09, "Bader_charge_e": 0.07}, {"atom": "H", "depth_Å": -1.36, "off_the_line_by_Å": 1.54, "bonded_to": "1 C", "its_shortest_bond_Å": 1.1, "Bader_charge_e": 0.05}, {"atom": "C", "depth_Å": -1.01, "off_the_line_by_Å": 1.72, "bonded_to": "1 Si and 3 H", "its_shortest_bond_Å": 1.09, "Bader_charge_e": -0.86}, {"atom": "H", "depth_Å": -1.05, "off_the_line_by_Å": 1.84, "bonded_to": "1 C", "its_shortest_bond_Å": 1.1, "Bader_charge_e": 0.07}], "outcome_in_r²SCAN": "The H stays, and once relaxed lies 5.3 Å beneath the host's top, 2.15 Å from the nearest O. Nothing leaves within 238 fs. Once relaxed, the slab's remaining atoms are within 0.4 Å of their places, and no bond between them is broken or new.", "the_trajectory_in_r²SCAN": {"fs": 238, "steps": 400, "the_projectile's_greatest_depth_Å": 6.24, "its_closest_approaches_Å": {"C": 1.51, "H": 1.05, "O": 0.94, "Si": 1.44}, "greatest_kinetic_energy_of_one_of_the_slab's_atoms_eV": {"O": {"in_the_trajectory": 0.26, "from_a_head-on_collision_of_two_free_atoms": 1.12}, "Si": {"in_the_trajectory": 0.19, "from_a_head-on_collision_of_two_free_atoms": 0.67}, "C": {"in_the_trajectory": 0.16, "from_a_head-on_collision_of_two_free_atoms": 1.43}, "H": {"in_the_trajectory": 0.12, "from_a_head-on_collision_of_two_free_atoms": 5.0}}, "where_the_energy_is_at_the_end_eV": {"the_motion_of_all_that_left": 0.0, "the_motion_of_all_that_stayed": 1.5, "potential_energy": 1.54, "taken_up_by_friction": 1.55, "lost_by_the_total's_error": 0.41}, "some_steps": {"columns": ["fs", "the projectile's depth, Å", "its kinetic energy, eV", "its nearest atom, Å", "the slab's kinetic energy, eV", "the potential energy, eV"], "rows": [[0.3, -3.88, 5.02, "H 2.85", 0.0, -0.02], [2.3, -3.25, 5.01, "H 2.27", 0.0, -0.01], [4.4, -2.63, 4.89, "H 1.73", 0.0, 0.09], [6.4, -2.01, 4.47, "H 1.27", 0.0, 0.51], [8.9, -1.32, 3.55, "H 1.05", 0.03, 1.39], [11.3, -0.73, 3.18, "H 1.22", 0.09, 1.7], [13.9, -0.11, 3.26, "C 1.52", 0.21, 1.49], [16.4, 0.5, 3.17, "Si 1.46", 0.25, 1.53], [42.4, 6.2, 0.91, "O 0.94", 0.48, 3.48], [46.3, 6.21, 1.79, "O 1.31", 0.65, 2.37], [83.3, 5.11, 1.53, "O 1.70", 0.83, 2.07], [142.5, 5.15, 0.91, "O 2.02", 1.35, 1.64], [228.8, 5.24, 0.08, "O 1.75", 1.17, 1.86]]}}, "the_hardest_collision": {"about": "The step with the greatest force on the projectile, before anything had left. Its potential energy counts from the slab at rest and the projectile far away, and is a single point in each method on r²SCAN's structures.", "fs": 42.4, "depth_Å": 6.2, "nearest_atom": "O", "distance_Å": 0.94, "r²SCAN_force_eV_per_Å": 5.7, "the_projectile's_kinetic_energy_eV": 0.91, "potential_energy_eV": {"r²SCAN": 3.47, "r²SCAN+rVV10": 3.39, "PBEsol": 2.93, "RPBE": 3.54}, "the_methods'_spread": "0.61 eV, which is 12% of the impact's energy"}, "afterwards": {"about": "The slab was relaxed in r²SCAN to forces of 0.07 eV/Å, which can leave a few tenths of an eV of strain. The lasting energy is that of this slab over the untouched slab's and the free projectile's. The other methods' are single points on r²SCAN's structures.", "lasting_energy_eV (negative is downhill)": {"r²SCAN": 0.23, "r²SCAN+rVV10": 0.2, "PBEsol": 0.23, "RPBE": 0.55}, "methods_on_its_sign": "too near zero to tell", "net_moment_before_and_after_μB": [0.0, 1.0], "the_projectile's_place": "-0.47 4.26 -5.35"}, "starting_structure": {"about": "36 atoms at and beneath the first contact, relaxed in r²SCAN. All places are in Cartesian Å, with x and y from the aim, and z from the host's top. The line of flight crosses x = y = 0 at z = 3.84.", "cell": [[11.864, 12.041, 0.0], [-12.232, 12.041, 0.0], [0.0, 0.0, 25.3]], "r²SCAN_gap_on_these_k-points_eV": 6.16, "atoms": ["H -0.20 -2.43 1.82", "H 3.97 0.93 1.70", "H -0.04 1.54 1.36", "H 0.41 -0.89 1.21", "H -1.31 -1.29 1.05", "C -0.29 -1.70 1.01", "C 4.56 0.92 0.78", "H 4.60 -0.10 0.40", "H 2.32 -0.50 0.37", "C -0.29 1.67 0.30", "H -0.65 2.70 0.18", "H -1.11 0.99 0.05", "O 2.33 2.50 -0.42", "Si 3.93 2.18 -0.43", "O -1.22 -3.77 -0.48", "Si -0.07 -2.63 -0.55", "O 1.34 -3.48 -0.61", "C 2.07 -0.22 -0.66", "H -0.31 4.63 -0.72", "Si 1.17 1.38 -0.80", "Si 2.90 -3.80 -0.95", "H 1.51 -1.01 -1.13", "H 3.00 -0.15 -1.23", "O -0.39 -1.75 -1.93", "O 4.30 1.79 -2.02", "O 3.32 -2.68 -2.05", "O 0.65 1.47 -2.36", "O -1.07 3.40 -2.86", "O 0.52 -3.65 -3.40", "Si 0.16 -2.07 -3.43", "Si 0.25 2.59 -3.44", "Si 3.03 -2.14 -3.54", "O 1.61 -1.33 -3.63", "O 1.59 3.48 -3.67", "O -0.88 -1.85 -4.65", "O -0.14 1.99 -4.90"]}, "notes_on_the_results": {"doubts": ["The run reached its limit of steps at 238 fs, so more might yet have happened."]}, "run_times": ["r²SCAN relaxation in VASP, 2 runs (226 atoms): 3,784 to 5,189 s each on 32 vCPUs (AMD EPYC).", "single points of a free atom or molecule in VASP, in several spin states (r²SCAN) (1 atoms): 30 s on 16 vCPUs (AMD EPYC).", "a leg of a r²SCAN trajectory in VASP, 13 runs (227 atoms): 4,851 to 7,669 s each on 32 vCPUs (AMD EPYC, Intel Xeon).", "single points in VASP (r²SCAN, r²SCAN+rVV10, PBEsol, RPBE), 3 runs (226 to 227 atoms): 1,049 to 1,874 s each on 32 vCPUs (AMD EPYC, Intel Xeon).", "single points of a free atom or molecule in VASP, in several spin states (r²SCAN, r²SCAN+rVV10, PBEsol, RPBE) (1 atoms): 65 s on 16 vCPUs (AMD EPYC).", "r²SCAN relaxation in VASP, after an impact (227 atoms): 6,135 s on 32 vCPUs (Intel Xeon).", "r²SCAN single point in VASP, with Bader's charges by critic2 (226 atoms): 591 s on 32 vCPUs (Intel Xeon)."]}